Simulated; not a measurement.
{"formula": "KGdF4", "space_group": "Pnma", "property": "orbital make-up of the electronic states", "method": {"name": "r²SCAN, with Löwdin's projections of the states", "program": "our DFT code", "known_error": "In our tests on 61 crystals, our DFT code and VASP agreed within 0.05 eV on a centre and 1 point on a share nine times in ten, but another choice of orbitals often changes a share by 10 to 60% of itself, and typically moves a centre by 0.1 eV, or by 0.3 for an early metal's d and 0.7 for a metal's p."}, "notes": ["Our DFT code projects the states on free atoms' orbitals, made orthogonal by Löwdin's method, and our own script averages over energy, so counts and shares are approximate.", "A shell's centre is the mean energy of the middle 80% of its filled states, over all its element's atoms, and its marks are the means around their 10% and 90% points. Its count includes its share of the bonds, so a formally empty shell has one too.", "What a shell has below the lowest energy that is counted, as in the 2s bands of N, O and F, is left out, so its count can be short.", "r²SCAN puts Gd's filled 4f states about 3 eV too high, and its empty ones too low.", "Energies are from the valence-band top, and states are counted down to −12 eV, or −17 for K 3p. A shell may have gaps between its marks, so its centre is a mean and needn't be a level. Weight in a distant band can pull a mark far out, and the centre too.", "The shares of the highest filled and the lowest empty state are means over any states that are degenerate with them. Those within 0.3 eV can differ, since a flatter band nearby can outweigh that state.", "The rest of the states lies in shells that aren't named, such as most elements' outer s, or in no orbital, as between the atoms. Most metals' empty p shells aren't projected on, so their neighbours' counts and shares take in part of that weight.", "The d shell of Gd is wide enough to take in part of the neighbours' states, so its weight in the filled states can be too high.", "These states are calculated without spin–orbit coupling, which would split Gd 4f.", "The remaining notes are on the crystal's structure and ground state.", "The gap of a halide in r²SCAN is typically 25 to 35% too narrow, by our tests.", "r²SCAN can choose the wrong magnetic order, or give one to a crystal that really has none."], "caution": "The crystal's structure or ground state is in some doubt; see the notes after the results.", "structure": {"cell": {"a": 6.139, "b": 3.647, "c": 15.397}, "sites": [["K", "4c", 0.2234, 0.25, 0.2019], ["Gd", "4c", 0.2512, 0.25, 0.9402], ["F", "4c", 0.0042, 0.25, 0.0578], ["F", "4c", 0.092, 0.25, 0.8091], ["F", "4c", 0.1057, 0.25, 0.3673], ["F", "4c", 0.1353, 0.25, 0.5371]], "relaxed_in": "r²SCAN", "starting_structure": "a calculated one from the Materials Project"}, "values": {"filled_shells": {"K 3p": {"electrons_per_atom": 6.0, "centre_eV": -9.23, "lower_mark_eV": -9.4, "upper_mark_eV": -9.0}, "Gd 5d": {"electrons_per_atom": 0.9, "centre_eV": -2.24, "lower_mark_eV": -3.0, "upper_mark_eV": -0.9}, "Gd 4f": {"electrons_per_atom": 7.0, "centre_eV": -0.76, "lower_mark_eV": -1.6, "upper_mark_eV": -0.3}, "F 2p": {"electrons_per_atom": 5.6, "centre_eV": -1.31, "lower_mark_eV": -2.7, "upper_mark_eV": -0.2}}, "shares_within_0.3_eV_of_the_valence_band_top_percent": {"F 2p": 77, "Gd 4f": 21, "Gd 5d": 1, "the rest": 1}, "shares_within_0.3_eV_of_the_conduction_band_bottom_percent": {"Gd 4f": 98, "F 2p": 1}, "shares_of_the_highest_filled_state_percent": {"F 2p": 77, "Gd 4f": 22, "the rest": 1}, "shares_of_the_lowest_empty_state_percent": {"Gd 4f": 99, "the rest": 1}, "other_spins_edge_below_the_valence_band_top_eV": 0.07, "other_spins_edge_above_the_conduction_band_bottom_eV": 1.76, "top_and_bottom_have_opposite_spins": true}, "ground_state": {"method": "r²SCAN", "program": "our DFT code", "energy_above_hull_meV_per_atom": 0, "magnetic_order": "ferromagnetic", "kind_of_order_is_decided_in_this_method": false}, "notes_on_the_results": {"notes": ["The highest energy at which K 3p holds most of the states is −8.94 eV, and the next band begins 5.70 eV above that.", "The remaining notes are on the crystal's structure and ground state.", "The magnetic order is undecided, since the lowest states are too close to rank with confidence."]}, "run_times": {"this_property": ["Our DFT code, r²SCAN single point with density of states (24 atoms, 84 k-points, 540-point k-mesh for the density of states, spin-polarised): 3.3 min on 16 vCPUs (Intel Xeon)."]}}